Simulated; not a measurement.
{"material": "P6₃/mmc Co(0001) on P6₃/mmc Hf₂S(0001)", "family": "joints between two conductors", "design": {"substrate": "Hf2S", "film": "Co", "fit": 1}, "method": "One abrupt interface between two stoichiometric slabs in vacuum, at 0 K, with the film strained to the substrate. Indices are on the axes of each space group's standard setting. Each crystal was relaxed beforehand in r²SCAN+rVV10 in VASP. The learned potential PET-MAD ranked its faces and endings, and with D3 chose the arrangement, and but for magnetic metals and some other magnets set the film's thinning and inner displacements and each slab's far face, which DFT holds as they are. r²SCAN+rVV10 in our DFT code (PAW, 480 eV, dipole correction) relaxed up to 6 Å on each side of the interface, and the same atoms of each slab alone, for up to three pairs of endings. The values are those of the pair with the highest work of separation less the cost of its two cuts, which is the potential's less what the bare slabs gain in DFT.", "check_against_measurements": {"summary": "The works were compared with published values for 30 pairs. The 6 pairs of solid elements, whose values rest on estimated surface energies, were 0.27 J/m² off (root mean square), but the 24 of a metal on a carbide, nitride or boride, mostly measured as liquid drops and then raised by 28% (the median by which the solid metals' calculated surface energies exceed their liquids' measured surface tensions), were 1.3 J/m² too high on average, and their differences hardly beat predicting none (1.15 against 1.26 J/m²). The work functions of 41 faces, nearly all of elements, were 0.31 eV off, and 0.11 eV too low on average. Works between other compounds, and the distance, are unchecked. About a fifth of the library was added after this comparison: most of its magnets, ordered alloys and semimetals, every crystal of over 24 atoms, and those with Pr, Nd or a noble gas.", "properties": {"work of separation": {"bar": "missed, with an error in a change of 1.18 J/m², against a bar of 0.45 and 1.44 for predicting no change", "least_change_taken_as_resolved": "1.45 J/m²"}, "contact potential": {"bar": "missed, with an error in a change of 0.41 eV, against a bar of 0.30 and 0.82 for predicting no change", "least_change_taken_as_resolved": "0.45 eV"}}}, "warnings": ["Nothing tests how far the two crystals would react in time, or whether this interface could be grown. Other faces, endings or oxygen contents can give very different values."], "substrate": {"formula": "Hf2S", "space_group": "P6_3/mmc", "lattice_lengths_A": [3.366, 3.366, 11.71], "face": "(0001)", "cells_in_the_ending": 1, "outer_planes_before_relaxing": "Hf, Hf at 2.3 Å", "on_the_relaxed_bare_face": "each element's outermost atom lies at a depth of 0.0 Å for Hf and 4.1 Å for S", "bare_work_function_eV": 4.49}, "film": {"formula": "Co", "space_group": "P6_3/mmc", "lattice_lengths_A": [2.466, 2.466, 4.003], "face": "(0001)", "cells_in_the_ending": 1, "outer_planes_before_relaxing": "Co, Co at 2.0 Å", "note": "The lattice lengths are the unstrained crystal's, and the bare levels the strained film's.", "bare_work_function_eV": 4.89}, "fit": "7 cells of Co(0001) on 4 of Hf₂S(0001), with [1-540] along [11-20], in 39.2 Å² and 66 atoms; the film is strained by +3.2% and +3.2% in the plane and −3.5% along its normal", "values": {"work_of_separation_J_per_m2": 4.54, "shortest_distance_across_A": 2.48, "contact_potential_eV": 0.4}, "standard_errors": {}, "definitions": {"work_of_separation_J_per_m2": "The energy to part the interface into two relaxed slabs, with the film still strained.", "shortest_distance_across_A": "The shortest distance between an atom of the substrate and one of the film.", "contact_potential_eV": "The film's work function less the substrate's, on the bare faces that join."}, "search": ["the learned potential PET-MAD, with D3's dispersion, relaxed 32 placings of 2 pairs of endings, and has a work of separation of 5.38 J/m² for this one", "Hf₂S ends, before relaxing and in one cell of its face, in Hf, Hf at 2.3 Å", "Co ends, before relaxing and in one cell of its face, in Co, Co at 2.0 Å", "the potential has no spin, and was given Ni in place of Co", "in the search, ferromagnetic Co kept its bulk's structure throughout"], "other_endings": [], "bonding": "shortest distance across 2.48 Å (Co–Hf, the film's atom first); contacts within 1.17 times their covalent radii and 0.7 Å of both atoms' shortest: Co–Hf 30.6 per nm² at 2.48–2.87 Å", "structure": {"cell_A": [[6.732, 0.0, 0.0], [-3.366, 5.83, 0.0], [0.0, 0.0, 35.84]], "symbols": "S Hf Hf S Hf Hf S Hf Hf S Hf Hf S Hf Hf S Hf Hf S Hf Hf S Hf Hf Co Co Co Co Co Co Co Co Co Co Co Co Co Co Co Co Co Co Co Co Co Co Co Co Co Co Co Co Co Co Co Co Co Co Co Co Co Co Co Co Co Co", "substrate_atoms": 24, "positions_from_the_learned_potential_A": [[3.36, 5.83, 7.08], [0.0, 1.94, 8.61], [1.68, 0.97, 11.02], [-0.0, 0.01, 12.79], [1.71, 0.96, 14.54], [0.11, 1.89, 16.93], [5.05, 2.91, 7.08], [-1.68, 4.86, 8.61], [-0.0, 3.89, 11.02], [5.04, 2.92, 12.79], [-0.02, 3.87, 14.54], [-1.68, 4.85, 17.0], [-0.0, 5.83, 7.08], [3.37, 1.94, 8.61], [5.05, 0.97, 11.02], [0.0, 5.82, 12.79], [5.05, 0.98, 14.54], [3.34, 2.06, 16.94], [1.68, 2.91, 7.08], [1.68, 4.86, 8.61], [3.37, 3.89, 11.02], [1.68, 2.91, 12.79], [3.35, 3.91, 14.55], [1.58, 4.81, 16.94], [-1.62, 4.89, 28.76], [1.26, 0.44, 26.83], [-1.62, 4.89, 24.9], [1.26, 0.44, 22.97], [-1.62, 4.89, 21.04], [1.26, 0.44, 19.1], [-0.18, 0.72, 28.76], [-0.66, 2.11, 26.83], [-0.18, 0.72, 24.9], [-0.66, 2.11, 22.97], [-0.18, 0.72, 21.04], [-0.66, 2.11, 19.1], [2.71, 4.05, 28.76], [2.22, 5.44, 26.83], [2.71, 4.05, 24.9], [2.22, 5.44, 22.97], [2.71, 4.05, 21.04], [2.22, 5.44, 19.1], [4.63, 2.39, 28.76], [4.15, 3.77, 26.83], [4.63, 2.39, 24.9], [4.15, 3.77, 22.97], [4.63, 2.39, 21.04], [4.15, 3.77, 19.1], [0.78, 5.72, 28.76], [3.67, 1.28, 26.83], [0.78, 5.72, 24.9], [3.67, 1.28, 22.97], [0.78, 5.72, 21.04], [3.67, 1.28, 19.1], [0.3, 3.22, 28.76], [-0.18, 4.61, 26.83], [0.3, 3.22, 24.9], [-0.18, 4.61, 22.97], [0.3, 3.22, 21.04], [-0.18, 4.61, 19.1], [2.22, 1.55, 28.76], [1.74, 2.94, 26.83], [2.22, 1.55, 24.9], [1.74, 2.94, 22.97], [2.22, 1.55, 21.04], [1.74, 2.94, 19.1]], "relaxed_positions_A": [[3.36, 5.83, 7.08], [0.0, 1.94, 8.61], [1.68, 0.97, 11.02], [-0.0, 0.01, 12.76], [1.69, 0.97, 14.5], [0.07, 1.95, 16.92], [5.05, 2.91, 7.08], [-1.68, 4.86, 8.61], [-0.0, 3.89, 11.02], [5.05, 2.91, 12.76], [-0.01, 3.88, 14.5], [-1.69, 4.86, 16.9], [-0.0, 5.83, 7.08], [3.37, 1.94, 8.61], [5.05, 0.97, 11.02], [0.01, 5.83, 12.76], [5.05, 0.97, 14.52], [3.33, 2.01, 16.91], [1.68, 2.91, 7.08], [1.68, 4.86, 8.61], [3.37, 3.89, 11.02], [1.68, 2.91, 12.76], [3.36, 3.89, 14.49], [1.65, 4.79, 16.91], [-1.62, 4.88, 28.86], [1.26, 0.44, 26.93], [-1.62, 4.88, 25.0], [1.28, 0.44, 23.05], [-1.63, 4.88, 20.95], [1.27, 0.52, 19.04], [-0.18, 0.72, 28.86], [-0.66, 2.11, 26.93], [-0.18, 0.72, 25.0], [-0.66, 2.11, 23.06], [-0.16, 0.74, 21.09], [-0.77, 2.19, 19.24], [2.7, 4.05, 28.86], [2.22, 5.44, 26.93], [2.7, 4.05, 25.0], [2.22, 5.44, 23.06], [2.69, 4.03, 21.04], [2.35, 5.51, 19.19], [4.63, 2.39, 28.86], [4.14, 3.77, 26.93], [4.63, 2.39, 25.0], [4.14, 3.79, 23.05], [4.58, 2.39, 21.11], [4.08, 3.71, 19.04], [0.78, 5.72, 28.86], [3.66, 1.28, 26.93], [0.78, 5.72, 25.0], [3.66, 1.27, 23.06], [0.8, 5.67, 21.09], [3.69, 1.15, 19.21], [0.3, 3.22, 28.86], [-0.18, 4.61, 26.93], [0.3, 3.22, 25.0], [-0.2, 4.6, 23.05], [0.33, 3.22, 21.05], [-0.12, 4.59, 19.03], [2.22, 1.55, 28.86], [1.74, 2.94, 26.93], [2.22, 1.55, 25.0], [1.74, 2.94, 23.07], [2.22, 1.57, 21.04], [1.73, 2.94, 19.04]], "largest_force_eV_per_A": 0.063}, "run_times": ["structure search with the learned potential PET-MAD and D3 (66 atoms): 117 s on 16 vCPUs (AMD EPYC).", "r²SCAN+rVV10 relaxation of a slab in our DFT code, 3 runs (24 to 66 atoms): 29 to 1,070 s each on 16 vCPUs (AMD EPYC, Intel Xeon).", "r²SCAN+rVV10 single point of a slab in our DFT code, 3 runs (24 to 66 atoms): 53 to 1,151 s each on 16 vCPUs (Intel Xeon)."]}